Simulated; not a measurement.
{"series": "A molecule breaks one of a surface atom's bonds (the etchant: COF₂; the proton's relay: none; the surface: α-quartz SiO₂(0001) with 9.7 F per nm²; the site: 1; the atom's end groups at first: F₂; the kind of bond: one to the solid; the earlier steps' gas: HF)", "what_changes": "the number of earlier steps on that atom", "about": "These values are gathered from the members' own records, and the series may have further members that aren't given here. A pair of members is compared in the methods that have both. The methods disagree on it if two put it in opposite orders, each by more than any stated margin, and it's otherwise too close to tell if one is within that margin. Signs are counted likewise. A percentage is null where the mean size is within the margin. Agreement between methods doesn't show that they're right.", "quantities": [{"quantity": "the barrier from the lowest earlier minimum on the surface to the saddle, in eV", "methods_and_checks": ["Plane-wave PAW DFT on slabs in VASP 6.6.1, with no zero-point terms. A learned potential proposed the structures, r²SCAN+rVV10 converged them, and any other method is a single point on those. Where 17 saddles from the same search were set against experiments, mostly for small molecules on silicon and metals, r²SCAN+rVV10's energy from the gas was off by 0.38 eV on average (70% of their mean size), and too low in 16. Against seven measured activation energies of eliminations from silanes, halodisilanes and germanes in the gas, r²SCAN+rVV10 with zero-point terms was off by 0.18 eV on average (8%), and missed our mark on the changes between like reactions (0.28 eV off, or about 100% of their mean size). On those molecules ωB97M-V (7%) and CCSD(T) (5%) met our marks. The highest step of one atom's removal didn't predict the measured activation energies of eight whole etches of Si and SiO₂, and missed our mark. Three of those, all by halogens or their atoms, had a stage for which no path to a stable product was found, and the other five were off by 0.8 eV on average (about 80%). These checks, and any counts of repeated searches, are from calculations in our DFT code, another code. The quickest 26 of 28 steps that were searched afresh in both codes had the same sort of outcome, though in one a search found only a part of the path. Their r²SCAN+rVV10 barriers and other energies differed by a mean 0.018 eV (under 2%), and by at most 0.05 eV but for two reaction energies (0.13 and 0.28 eV), whose searches probably found different products. The other 2 weren't compared. RPBE has no dispersion term, so can put a state that dispersion binds, as it does a large adsorbed molecule, far too high. The methods' agreement is therefore also counted without it. A value “on a cluster” is a hybrid's on the slab, corrected to the named method on a cluster that is cut from it, and so isn't independent of that hybrid's."], "members": [{"member": "0, (*O)₂SiF₂, bond to *O (a back bond)", "note": "Its own record lists a doubt.", "r²SCAN+rVV10": 2.14, "CCSD(T) on a cluster": 2.54, "HSE06-D3(BJ)": 2.38, "rev-vdW-DF2": 2.24, "RPBE": 2.94, "ωB97M-V on a cluster": 2.36}, {"member": "1, (*O)SiF₃, bond to *O (a back bond)", "note": "Its own record lists a doubt.", "r²SCAN+rVV10": 2.46, "HSE06-D3(BJ)": 2.78, "rev-vdW-DF2": 2.6, "RPBE": 3.65, "ωB97M-V on a cluster": 2.66}], "agreement": {"margin": 0.03, "all methods but CCSD(T) on a cluster and RPBE and ωB97M-V on a cluster": {"on_each_member's_sign": {"agree": 2, "disagree": 0}, "on_each_pair's_order": {"agree": 1, "disagree": 0}}, "all methods": {"on_each_member's_sign": {"agree": 2, "disagree": 0}, "on_each_pair's_order": {"agree": 1, "disagree": 0}}, "HSE06-D3(BJ) against r²SCAN+rVV10": {"on_each_member's_sign": {"agree": 2, "disagree": 0}, "on_each_pair's_order": {"agree": 1, "disagree": 0}, "mean_difference": 0.28, "mean_absolute_difference_as_percent_of_the_mean_size": 12.2, "mean_absolute_difference_in_changes_between_members_as_percent_of_their_mean_size": 25.0}, "rev-vdW-DF2 against r²SCAN+rVV10": {"on_each_member's_sign": {"agree": 2, "disagree": 0}, "on_each_pair's_order": {"agree": 1, "disagree": 0}, "mean_difference": 0.12, "mean_absolute_difference_as_percent_of_the_mean_size": 5.2, "mean_absolute_difference_in_changes_between_members_as_percent_of_their_mean_size": 12.5}, "RPBE against r²SCAN+rVV10": {"on_each_member's_sign": {"agree": 2, "disagree": 0}, "on_each_pair's_order": {"agree": 1, "disagree": 0}, "mean_difference": 0.995, "mean_absolute_difference_as_percent_of_the_mean_size": 43.3, "mean_absolute_difference_in_changes_between_members_as_percent_of_their_mean_size": 121.9}, "ωB97M-V on a cluster against r²SCAN+rVV10": {"on_each_member's_sign": {"agree": 2, "disagree": 0}, "on_each_pair's_order": {"agree": 1, "disagree": 0}, "mean_difference": 0.21, "mean_absolute_difference_as_percent_of_the_mean_size": 9.1, "mean_absolute_difference_in_changes_between_members_as_percent_of_their_mean_size": 6.2}}}, {"quantity": "the largest rise on the whole way from the reactants to the products, any desorption included, in eV", "methods_and_checks": ["Plane-wave PAW DFT on slabs in VASP 6.6.1, with no zero-point terms. A learned potential proposed the structures, r²SCAN+rVV10 converged them, and any other method is a single point on those. Where 17 saddles from the same search were set against experiments, mostly for small molecules on silicon and metals, r²SCAN+rVV10's energy from the gas was off by 0.38 eV on average (70% of their mean size), and too low in 16. Against seven measured activation energies of eliminations from silanes, halodisilanes and germanes in the gas, r²SCAN+rVV10 with zero-point terms was off by 0.18 eV on average (8%), and missed our mark on the changes between like reactions (0.28 eV off, or about 100% of their mean size). On those molecules ωB97M-V (7%) and CCSD(T) (5%) met our marks. The highest step of one atom's removal didn't predict the measured activation energies of eight whole etches of Si and SiO₂, and missed our mark. Three of those, all by halogens or their atoms, had a stage for which no path to a stable product was found, and the other five were off by 0.8 eV on average (about 80%). These checks, and any counts of repeated searches, are from calculations in our DFT code, another code. The quickest 26 of 28 steps that were searched afresh in both codes had the same sort of outcome, though in one a search found only a part of the path. Their r²SCAN+rVV10 barriers and other energies differed by a mean 0.018 eV (under 2%), and by at most 0.05 eV but for two reaction energies (0.13 and 0.28 eV), whose searches probably found different products. The other 2 weren't compared. RPBE has no dispersion term, so can put a state that dispersion binds, as it does a large adsorbed molecule, far too high. The methods' agreement is therefore also counted without it. A value “on a cluster” is a hybrid's on the slab, corrected to the named method on a cluster that is cut from it, and so isn't independent of that hybrid's."], "members": [{"member": "0, (*O)₂SiF₂, bond to *O (a back bond)", "note": "Its own record lists a doubt.", "r²SCAN+rVV10": 2.14, "CCSD(T) on a cluster": 2.54, "HSE06-D3(BJ)": 2.38, "rev-vdW-DF2": 2.24, "RPBE": 3.05, "ωB97M-V on a cluster": 2.36}, {"member": "1, (*O)SiF₃, bond to *O (a back bond)", "note": "Its own record lists a doubt.", "r²SCAN+rVV10": 2.46, "HSE06-D3(BJ)": 2.78, "rev-vdW-DF2": 2.6, "RPBE": 3.76, "ωB97M-V on a cluster": 2.66}], "agreement": {"margin": 0.03, "all methods but CCSD(T) on a cluster and RPBE and ωB97M-V on a cluster": {"on_each_member's_sign": {"agree": 2, "disagree": 0}, "on_each_pair's_order": {"agree": 1, "disagree": 0}}, "all methods": {"on_each_member's_sign": {"agree": 2, "disagree": 0}, "on_each_pair's_order": {"agree": 1, "disagree": 0}}, "HSE06-D3(BJ) against r²SCAN+rVV10": {"on_each_member's_sign": {"agree": 2, "disagree": 0}, "on_each_pair's_order": {"agree": 1, "disagree": 0}, "mean_difference": 0.28, "mean_absolute_difference_as_percent_of_the_mean_size": 12.2, "mean_absolute_difference_in_changes_between_members_as_percent_of_their_mean_size": 25.0}, "rev-vdW-DF2 against r²SCAN+rVV10": {"on_each_member's_sign": {"agree": 2, "disagree": 0}, "on_each_pair's_order": {"agree": 1, "disagree": 0}, "mean_difference": 0.12, "mean_absolute_difference_as_percent_of_the_mean_size": 5.2, "mean_absolute_difference_in_changes_between_members_as_percent_of_their_mean_size": 12.5}, "RPBE against r²SCAN+rVV10": {"on_each_member's_sign": {"agree": 2, "disagree": 0}, "on_each_pair's_order": {"agree": 1, "disagree": 0}, "mean_difference": 1.1, "mean_absolute_difference_as_percent_of_the_mean_size": 48.0, "mean_absolute_difference_in_changes_between_members_as_percent_of_their_mean_size": 121.9}, "ωB97M-V on a cluster against r²SCAN+rVV10": {"on_each_member's_sign": {"agree": 2, "disagree": 0}, "on_each_pair's_order": {"agree": 1, "disagree": 0}, "mean_difference": 0.21, "mean_absolute_difference_as_percent_of_the_mean_size": 9.1, "mean_absolute_difference_in_changes_between_members_as_percent_of_their_mean_size": 6.2}}}, {"quantity": "the saddle's energy from the gas, in eV", "methods_and_checks": ["Plane-wave PAW DFT on slabs in VASP 6.6.1, with no zero-point terms. A learned potential proposed the structures, r²SCAN+rVV10 converged them, and any other method is a single point on those. Where 17 saddles from the same search were set against experiments, mostly for small molecules on silicon and metals, r²SCAN+rVV10's energy from the gas was off by 0.38 eV on average (70% of their mean size), and too low in 16. Against seven measured activation energies of eliminations from silanes, halodisilanes and germanes in the gas, r²SCAN+rVV10 with zero-point terms was off by 0.18 eV on average (8%), and missed our mark on the changes between like reactions (0.28 eV off, or about 100% of their mean size). On those molecules ωB97M-V (7%) and CCSD(T) (5%) met our marks. The highest step of one atom's removal didn't predict the measured activation energies of eight whole etches of Si and SiO₂, and missed our mark. Three of those, all by halogens or their atoms, had a stage for which no path to a stable product was found, and the other five were off by 0.8 eV on average (about 80%). These checks, and any counts of repeated searches, are from calculations in our DFT code, another code. The quickest 26 of 28 steps that were searched afresh in both codes had the same sort of outcome, though in one a search found only a part of the path. Their r²SCAN+rVV10 barriers and other energies differed by a mean 0.018 eV (under 2%), and by at most 0.05 eV but for two reaction energies (0.13 and 0.28 eV), whose searches probably found different products. The other 2 weren't compared. RPBE has no dispersion term, so can put a state that dispersion binds, as it does a large adsorbed molecule, far too high. The methods' agreement is therefore also counted without it. A value “on a cluster” is a hybrid's on the slab, corrected to the named method on a cluster that is cut from it, and so isn't independent of that hybrid's."], "members": [{"member": "0, (*O)₂SiF₂, bond to *O (a back bond)", "note": "Its own record lists a doubt.", "r²SCAN+rVV10": 1.85, "CCSD(T) on a cluster": 2.32, "HSE06-D3(BJ)": 2.17, "rev-vdW-DF2": 2.04, "RPBE": 3.05, "ωB97M-V on a cluster": 2.14}, {"member": "1, (*O)SiF₃, bond to *O (a back bond)", "note": "Its own record lists a doubt.", "r²SCAN+rVV10": 2.16, "HSE06-D3(BJ)": 2.56, "rev-vdW-DF2": 2.39, "RPBE": 3.76, "ωB97M-V on a cluster": 2.44}], "agreement": {"margin": 0.03, "all methods but CCSD(T) on a cluster and RPBE and ωB97M-V on a cluster": {"on_each_member's_sign": {"agree": 2, "disagree": 0}, "on_each_pair's_order": {"agree": 1, "disagree": 0}}, "all methods": {"on_each_member's_sign": {"agree": 2, "disagree": 0}, "on_each_pair's_order": {"agree": 1, "disagree": 0}}, "HSE06-D3(BJ) against r²SCAN+rVV10": {"on_each_member's_sign": {"agree": 2, "disagree": 0}, "on_each_pair's_order": {"agree": 1, "disagree": 0}, "mean_difference": 0.36, "mean_absolute_difference_as_percent_of_the_mean_size": 18.0, "mean_absolute_difference_in_changes_between_members_as_percent_of_their_mean_size": 25.8}, "rev-vdW-DF2 against r²SCAN+rVV10": {"on_each_member's_sign": {"agree": 2, "disagree": 0}, "on_each_pair's_order": {"agree": 1, "disagree": 0}, "mean_difference": 0.21, "mean_absolute_difference_as_percent_of_the_mean_size": 10.5, "mean_absolute_difference_in_changes_between_members_as_percent_of_their_mean_size": 12.9}, "RPBE against r²SCAN+rVV10": {"on_each_member's_sign": {"agree": 2, "disagree": 0}, "on_each_pair's_order": {"agree": 1, "disagree": 0}, "mean_difference": 1.4, "mean_absolute_difference_as_percent_of_the_mean_size": 69.8, "mean_absolute_difference_in_changes_between_members_as_percent_of_their_mean_size": 129.0}, "ωB97M-V on a cluster against r²SCAN+rVV10": {"on_each_member's_sign": {"agree": 2, "disagree": 0}, "on_each_pair's_order": {"agree": 1, "disagree": 0}, "mean_difference": 0.285, "mean_absolute_difference_as_percent_of_the_mean_size": 14.2, "mean_absolute_difference_in_changes_between_members_as_percent_of_their_mean_size": 3.2}}}, {"quantity": "the adsorption energy, in eV", "methods_and_checks": ["Plane-wave PAW DFT on slabs in VASP 6.6.1, with no zero-point terms. A learned potential proposed the structures, r²SCAN+rVV10 converged them, and any other method is a single point on those. Where 17 saddles from the same search were set against experiments, mostly for small molecules on silicon and metals, r²SCAN+rVV10's energy from the gas was off by 0.38 eV on average (70% of their mean size), and too low in 16. Against seven measured activation energies of eliminations from silanes, halodisilanes and germanes in the gas, r²SCAN+rVV10 with zero-point terms was off by 0.18 eV on average (8%), and missed our mark on the changes between like reactions (0.28 eV off, or about 100% of their mean size). On those molecules ωB97M-V (7%) and CCSD(T) (5%) met our marks. The highest step of one atom's removal didn't predict the measured activation energies of eight whole etches of Si and SiO₂, and missed our mark. Three of those, all by halogens or their atoms, had a stage for which no path to a stable product was found, and the other five were off by 0.8 eV on average (about 80%). These checks, and any counts of repeated searches, are from calculations in our DFT code, another code. The quickest 26 of 28 steps that were searched afresh in both codes had the same sort of outcome, though in one a search found only a part of the path. Their r²SCAN+rVV10 barriers and other energies differed by a mean 0.018 eV (under 2%), and by at most 0.05 eV but for two reaction energies (0.13 and 0.28 eV), whose searches probably found different products. The other 2 weren't compared. RPBE has no dispersion term, so can put a state that dispersion binds, as it does a large adsorbed molecule, far too high. The methods' agreement is therefore also counted without it. A value “on a cluster” is a hybrid's on the slab, corrected to the named method on a cluster that is cut from it, and so isn't independent of that hybrid's."], "members": [{"member": "0, (*O)₂SiF₂, bond to *O (a back bond)", "note": "Its own record lists a doubt.", "r²SCAN+rVV10": -0.3, "CCSD(T) on a cluster": -0.22, "HSE06-D3(BJ)": -0.21, "rev-vdW-DF2": -0.21, "RPBE": 0.11, "ωB97M-V on a cluster": -0.22}, {"member": "1, (*O)SiF₃, bond to *O (a back bond)", "note": "Its own record lists a doubt.", "r²SCAN+rVV10": -0.3, "HSE06-D3(BJ)": -0.22, "rev-vdW-DF2": -0.22, "RPBE": 0.11, "ωB97M-V on a cluster": -0.22}], "agreement": {"margin": 0.03, "all methods but CCSD(T) on a cluster and RPBE and ωB97M-V on a cluster": {"on_each_member's_sign": {"agree": 2, "disagree": 0}, "on_each_pair's_order": {"agree": 0, "disagree": 0, "too_close_to_tell": 1}}, "all methods": {"on_each_member's_sign": {"agree": 0, "disagree": 2}, "on_each_pair's_order": {"agree": 0, "disagree": 0, "too_close_to_tell": 1}}, "HSE06-D3(BJ) against r²SCAN+rVV10": {"on_each_member's_sign": {"agree": 2, "disagree": 0}, "on_each_pair's_order": {"agree": 0, "disagree": 0, "too_close_to_tell": 1}, "mean_difference": 0.085, "mean_absolute_difference_as_percent_of_the_mean_size": 28.3, "mean_absolute_difference_in_changes_between_members_as_percent_of_their_mean_size": null}, "rev-vdW-DF2 against r²SCAN+rVV10": {"on_each_member's_sign": {"agree": 2, "disagree": 0}, "on_each_pair's_order": {"agree": 0, "disagree": 0, "too_close_to_tell": 1}, "mean_difference": 0.085, "mean_absolute_difference_as_percent_of_the_mean_size": 28.3, "mean_absolute_difference_in_changes_between_members_as_percent_of_their_mean_size": null}, "RPBE against r²SCAN+rVV10": {"on_each_member's_sign": {"agree": 0, "disagree": 2}, "on_each_pair's_order": {"agree": 0, "disagree": 0, "too_close_to_tell": 1}, "mean_difference": 0.41, "mean_absolute_difference_as_percent_of_the_mean_size": 136.7, "mean_absolute_difference_in_changes_between_members_as_percent_of_their_mean_size": null}, "ωB97M-V on a cluster against r²SCAN+rVV10": {"on_each_member's_sign": {"agree": 2, "disagree": 0}, "on_each_pair's_order": {"agree": 0, "disagree": 0, "too_close_to_tell": 1}, "mean_difference": 0.08, "mean_absolute_difference_as_percent_of_the_mean_size": 26.7, "mean_absolute_difference_in_changes_between_members_as_percent_of_their_mean_size": null}}}, {"quantity": "the reaction energy, in eV", "methods_and_checks": ["Plane-wave PAW DFT on slabs in VASP 6.6.1, with no zero-point terms. A learned potential proposed the structures, r²SCAN+rVV10 converged them, and any other method is a single point on those. Where 17 saddles from the same search were set against experiments, mostly for small molecules on silicon and metals, r²SCAN+rVV10's energy from the gas was off by 0.38 eV on average (70% of their mean size), and too low in 16. Against seven measured activation energies of eliminations from silanes, halodisilanes and germanes in the gas, r²SCAN+rVV10 with zero-point terms was off by 0.18 eV on average (8%), and missed our mark on the changes between like reactions (0.28 eV off, or about 100% of their mean size). On those molecules ωB97M-V (7%) and CCSD(T) (5%) met our marks. The highest step of one atom's removal didn't predict the measured activation energies of eight whole etches of Si and SiO₂, and missed our mark. Three of those, all by halogens or their atoms, had a stage for which no path to a stable product was found, and the other five were off by 0.8 eV on average (about 80%). These checks, and any counts of repeated searches, are from calculations in our DFT code, another code. The quickest 26 of 28 steps that were searched afresh in both codes had the same sort of outcome, though in one a search found only a part of the path. Their r²SCAN+rVV10 barriers and other energies differed by a mean 0.018 eV (under 2%), and by at most 0.05 eV but for two reaction energies (0.13 and 0.28 eV), whose searches probably found different products. The other 2 weren't compared. RPBE has no dispersion term, so can put a state that dispersion binds, as it does a large adsorbed molecule, far too high. The methods' agreement is therefore also counted without it. A value “on a cluster” is a hybrid's on the slab, corrected to the named method on a cluster that is cut from it, and so isn't independent of that hybrid's."], "members": [{"member": "0, (*O)₂SiF₂, bond to *O (a back bond)", "note": "Its own record lists a doubt. It's to the lowest product found, which is at another bond or site than the path. The path's own is +0.45 eV in r²SCAN+rVV10.", "r²SCAN+rVV10": 0.29, "HSE06-D3(BJ)": 0.61, "rev-vdW-DF2": 0.53, "RPBE": 1.45}, {"member": "1, (*O)SiF₃, bond to *O (a back bond)", "note": "Its own record lists a doubt.", "r²SCAN+rVV10": -0.22, "HSE06-D3(BJ)": -0.19, "rev-vdW-DF2": -0.28, "RPBE": -0.47, "ωB97M-V on a cluster": -0.17}], "agreement": {"margin": 0.03, "all methods but RPBE and ωB97M-V on a cluster": {"on_each_member's_sign": {"agree": 2, "disagree": 0}, "on_each_pair's_order": {"agree": 1, "disagree": 0}}, "all methods": {"on_each_member's_sign": {"agree": 2, "disagree": 0}, "on_each_pair's_order": {"agree": 1, "disagree": 0}}, "HSE06-D3(BJ) against r²SCAN+rVV10": {"on_each_member's_sign": {"agree": 2, "disagree": 0}, "on_each_pair's_order": {"agree": 1, "disagree": 0}, "mean_difference": 0.175, "mean_absolute_difference_as_percent_of_the_mean_size": 68.6, "mean_absolute_difference_in_changes_between_members_as_percent_of_their_mean_size": 56.9}, "rev-vdW-DF2 against r²SCAN+rVV10": {"on_each_member's_sign": {"agree": 2, "disagree": 0}, "on_each_pair's_order": {"agree": 1, "disagree": 0}, "mean_difference": 0.09, "mean_absolute_difference_as_percent_of_the_mean_size": 58.8, "mean_absolute_difference_in_changes_between_members_as_percent_of_their_mean_size": 58.8}, "RPBE against r²SCAN+rVV10": {"on_each_member's_sign": {"agree": 2, "disagree": 0}, "on_each_pair's_order": {"agree": 1, "disagree": 0}, "mean_difference": 0.455, "mean_absolute_difference_as_percent_of_the_mean_size": 276.5, "mean_absolute_difference_in_changes_between_members_as_percent_of_their_mean_size": 276.5}}}]}